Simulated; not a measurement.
{"formula": "K7O2BrCl2", "space_group": "I4/mmm", "property": "electric field gradients and quadrupole couplings", "method": {"name": "r²SCAN+rVV10", "program": "dft", "known_error": "In our tests on 74 crystals, 83 quadrupole couplings of various elements lay typically 10% from the measured ones, and within 25% four times in five, though small ones can be far off."}, "notes": ["The gradients are for atoms at rest. Vzz is the tensor's principal value of largest size. A coupling is the size of eQVzz/h, for the isotope's tabulated quadrupole moment Q (Stone, IAEA, INDC(NDS)-0833, 2021). A site's number counts its element's sites in the structure's order.", "The remaining notes are on the crystal's structure and ground state.", "The gap in r²SCAN+rVV10 is typically 20 to 30% too narrow, by our tests."], "structure": {"cell": {"a": 5.094, "c": 25.925}, "sites": [["K", "2a", 0, 0, 0], ["K", "4e", 0, 0, 0.1965], ["K", "8g", 0, 0.5, 0.0986], ["O", "4e", 0, 0, 0.1004], ["Br", "2b", 0, 0, 0.5], ["Cl", "4e", 0, 0, 0.317]], "relaxed_in": "r²SCAN+rVV10", "starting_structure": "a calculated one from the Alexandria database"}, "values": {"sites": {"K1": {"Vzz_1e21_V_per_m2": -9.08, "asymmetry": 0.0, "isotope": "39K", "quadrupole_coupling_size_MHz": 13.2, "highest_NQR_line_MHz": 6.62}, "K2": {"Vzz_1e21_V_per_m2": -6.22, "asymmetry": 0.0, "isotope": "39K", "quadrupole_coupling_size_MHz": 9.06, "highest_NQR_line_MHz": 4.53}, "K3": {"Vzz_1e21_V_per_m2": -9.74, "asymmetry": 0.07, "isotope": "39K", "quadrupole_coupling_size_MHz": 14.2, "highest_NQR_line_MHz": 7.11}, "O": {"Vzz_1e21_V_per_m2": 0.76, "asymmetry": 0.0, "isotope": "17O", "quadrupole_coupling_size_MHz": 0.47, "highest_NQR_line_MHz": 0.141}, "Br": {"Vzz_1e21_V_per_m2": -1.28, "asymmetry": 0.0, "isotope": "79Br", "quadrupole_coupling_size_MHz": 9.55, "highest_NQR_line_MHz": 4.78}, "Cl": {"Vzz_1e21_V_per_m2": -0.98, "asymmetry": 0.0, "Vzz_axis": "along c (towards a neighbouring K)", "isotope": "35Cl", "quadrupole_coupling_size_MHz": 1.93, "highest_NQR_line_MHz": 0.965}}}, "ground_state": {"method": "r²SCAN+rVV10", "program": "dft", "energy_above_hull_meV_per_atom": 21, "magnetic_order": "none"}, "notes_on_the_results": {"notes": ["By Löwdin's projections, Cl's p orbital along the axis of Vzz holds 1.93 electrons, and the two across it 1.93 each on average. These counts move charge from anions to cations, so they compare only between sites with like neighbours, and to about 0.03 electron. In our tests an imbalance of under 0.2 electron followed the gradient poorly."]}, "run_times": {"this_property": ["r²SCAN+rVV10 single point with electric field gradients (12 atoms, 100 k-points): 27 s on 4 vCPUs (Intel Xeon).", "r²SCAN+rVV10 single point (12 atoms, 100 k-points): 24 s on 4 vCPUs (Intel Xeon).", "Together these used 3.4 vCPU-minutes."]}}